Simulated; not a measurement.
{"step": "N2H4* → 2 NH2*", "covered_by": "NH*, 8 in the cell, or 7.8 a nm²", "face": "Ir(111)", "about": "Part of a network of reactions for the thermal atomic layer deposition of Ir on itself. The slab was cut from the crystal at rev-vdW-DF2's lattice (a = 3.859 Å), and is 11.1 Å thick, with its lowest 67% of atoms held. In rev-vdW-DF2's tests of this slab with Cl, CO and an adatom, a finer k-mesh than the energies' moved an energy of adsorption by up to 0.02 eV (1.0%), a wider cell (where the site was the same) by 0.05 eV (2.3%), and more held layers by 0.06 eV (2.9%), where the percentages are of those energies' mean size.", "method": "Plane-wave PAW DFT in our DFT code. rev-vdW-DF2 made the structures and vibrations, from starts that learned potentials proposed, and r²SCAN+rVV10, optB88-vdW and RPBE are single points on those structures. optB88-vdW is close kin to rev-vdW-DF2, so their agreement shows little. RPBE has no dispersion, so it binds large fragments too weakly, to the slab and to each other. A star marks what is adsorbed. Energies are electronic, with no zero-point energy unless they say so. PET-MAD ran with D3 dispersion. The slab is Ir96, with its lowest 64 atoms held, in a cell of 1.03 nm² by 27.5 Å, with a dipole correction. Its k-mesh is 2×2 shifted for structures and 3×3 shifted for energies, which are extrapolated from a Gaussian smearing of 0.2 eV. Each energy had a search for lower electronic states. rev-vdW-DF2's also tested for a magnet, and the other methods have spin only where it found one. In a bond or a structure the slab's atoms are marked (s) and the layer's (l), and z is from the slab's highest atom under the layer alone. Atoms count as bonded within 1.22 times the sum of their covalent radii plus 0.1 Å, and hollows of different stacking aren't told apart. Wavenumbers are with the slab held still, so by the reduced mass the stretch of a bond to one of its atoms is too low, by up to about half where that atom is much the lighter. The layer is held still too, so the stretch of a heavy atom's bond to one of its light atoms can be several times too low. The layer's copies are spectators, and whatever the equation names is added to them. Every structure has that same count, which stay whole on the slab but are arranged anew, and its energy is taken against the layer alone, as its own search arranged it, which needn't be the lowest way. What is added can squeeze the spectators into the rest of a small cell, which can cost more than on a wide face at this coverage. Only a metal atom that is added, bare or in a complex, may bond to spectators, and not if one of its ligands is their like. Any other bond to one counts as another species, and so as another step. Whether such a layer would form, or last at a process's temperature, isn't tested here. Each reactant and product is at its lowest found, in a cell of its own with the whole layer.", "the_layer_alone_in_rev-vdW-DF2": {"copies_by_their_bonds": {"N to 3 Ir": 8}}, "search": "The learned potential PET-MAD began 18 scans and 40 guesses with the bonds half made, tried tops in 80 further arrangements of the spectators, and refined the lowest. DFT tried 3 of its lowest paths, and a lower one may exist. Moves between sites, of the spectators too, are taken to be faster than the step.", "known_errors": ["Against 15 barriers of small molecules on Ru, Rh, Ir and NiAl, derived from measurements (three are those of functionals that match molecular beams, one of them RPBE), the mean absolute error was 0.41 eV (46% of the mean size) in rev-vdW-DF2, 0.50 (55%) in r²SCAN+rVV10, 0.35 (39%) in optB88-vdW and 0.16 (18%) in RPBE. On average rev-vdW-DF2 put the 7 from the gas 0.56 eV (77%) too low, the 5 splittings on the surface 0.29 eV (31%) too low and the 3 recombinations 0.28 eV (22%) too high. In rev-vdW-DF2, 29 differences between them of over 0.2 eV (0.87 on average) were 58% off, and 86% had the right sign. So rev-vdW-DF2 missed our pass mark (0.2 eV and 25%, with differences under 50% off and 85% right in sign). RPBE met it. Trends between faces are barely tested. No measured case had a halogen, a precursor or a large ligand, or was on Mo or a silicide.", "That check is of clean faces. Among spectators only two values were checked, water's binding among O on Ru and CO's barrier to burning among O on Rh (with 0.44 of a layer, against the measured 0.5), and the mean absolute error was 0.18 eV (20% of the mean size) in rev-vdW-DF2, 0.33 (37%) in r²SCAN+rVV10, 0.18 (21%) in optB88-vdW and 0.27 (30%) in RPBE. These are too few for a pass.", "A lower arrangement may exist. A fragment that is no step's reactant has seldom had such a start.", "Of 161 random states and tops on covered faces, a search twice as long from another seed found one lower by over 0.1 eV for 29 (18%), by 1.12 eV at most, and only a higher one for 25. It found one for 1 of the 2 that had none.", "In 14 random cases with no spin in the narrower cells, VASP's r²SCAN+rVV10 gave the saddles' heights over their two ends within 0.008 eV of this program's on average (1.0% of their mean size), and 0.04 eV at worst."], "outcome": "The top is a saddle that was converged on DFT's forces, with a negative curvature along its mode. DFT relaxations from its two sides gave the structures before and after it. Those could stop at 0.05 eV/Å, so either may be a shelf and no true minimum.", "top_above_the_reactants_eV": {"covered": {"rev-vdW-DF2": 0.55, "r²SCAN+rVV10": 0.6, "optB88-vdW": 0.58, "RPBE": 0.77, "range": "0.22 eV, 35% of their mean size (0.05 eV without RPBE)"}, "clean": {"rev-vdW-DF2": 0.23, "r²SCAN+rVV10": 0.32, "optB88-vdW": 0.18, "RPBE": 0.2}}, "top_above_the_free_molecule_eV": {"covered": {"r²SCAN+rVV10": -0.47, "optB88-vdW": -0.17, "RPBE": 1.03, "signs": "differ, but only by RPBE's"}, "clean": {"rev-vdW-DF2": -1.5, "r²SCAN+rVV10": -1.67, "optB88-vdW": -1.46, "RPBE": -0.54}}, "top_above_the_products_eV": {"covered": {"rev-vdW-DF2": 1.31, "r²SCAN+rVV10": 1.37, "optB88-vdW": 1.39, "RPBE": 1.5, "range": "0.19 eV, 14% of their mean size (0.08 eV without RPBE)"}, "clean": {"rev-vdW-DF2": 1.4, "r²SCAN+rVV10": 1.59, "optB88-vdW": 1.36, "RPBE": 1.32}}, "reaction_energy_eV": {"covered": {"rev-vdW-DF2": -0.76, "r²SCAN+rVV10": -0.78, "optB88-vdW": -0.81, "RPBE": -0.72, "range": "0.09 eV, 12% of their mean size (0.05 eV without RPBE)", "signs": "agree"}, "clean": {"rev-vdW-DF2": -1.17, "r²SCAN+rVV10": -1.27, "optB88-vdW": -1.18, "RPBE": -1.12}}, "rise_of_the_top_from_the_clean_face_eV": {"rev-vdW-DF2": 1.28, "r²SCAN+rVV10": 1.21, "optB88-vdW": 1.29, "RPBE": 1.57, "range": "0.36 eV, 27% of their mean size (0.08 eV without RPBE)", "signs": "agree"}, "rates": {"about": "By transition-state theory, at kT/h over the highest in free energy of the top and the two sides, with no tunnelling, diffusion or count of equivalent paths. Where two fragments meet, a constant is per site, and is to be multiplied by both coverages. The adsorbate's atoms vibrate harmonically on a rigid slab, with imaginary modes and those under 50 cm⁻¹ raised to that, which understates the entropy of what is loosely bound. They leave out the layer's own vibrations and the entropy of its arrangements.", "°C": [200, 300, 400], "forward": {"rev-vdW-DF2_zero_point_change_to_the_top_eV": -0.09, "rev-vdW-DF2_prefactor_over_the_top_at_300_°C_per_s": "1.1e+12", "log10_rate_constant_per_s": {"rev-vdW-DF2": [7.1, 8.0, 8.6], "r²SCAN+rVV10": [6.6, 7.6, 8.3], "optB88-vdW": [6.8, 7.7, 8.4], "RPBE": [4.7, 6.0, 6.9], "range": [2.4, 2.0, 1.7], "range_without_RPBE": [0.5, 0.4, 0.3]}}, "backward": {"rev-vdW-DF2_zero_point_change_to_the_top_eV": 0.06, "rev-vdW-DF2_prefactor_over_the_top_at_300_°C_per_s": "1.3e+12", "log10_rate_constant_per_s": {"rev-vdW-DF2": [-2.4, 0.1, 1.8], "r²SCAN+rVV10": [-3.1, -0.5, 1.3], "optB88-vdW": [-3.3, -0.7, 1.2], "RPBE": [-4.4, -1.6, 0.4], "range": [2.0, 1.7, 1.4], "range_without_RPBE": [0.9, 0.8, 0.6]}}, "from_the_gas": {"about": "Of an ideal gas that is trapped at every collision, and then either leaves or takes this step, on 15 sites a nm². It assumes a free way to where the path begins, which may be a ready hole in the layer, so the real chance may be orders of magnitude lower.", "collisions_per_site_and_s_at_10_Pa": [14000.0, 13000.0, 12000.0], "log10_chance_per_collision_if_the_way_in_is_free": {"rev-vdW-DF2": [-2.3, -2.6, -2.8], "r²SCAN+rVV10": [-0.2, -0.6, -1.0], "optB88-vdW": [-2.8, -3.1, -3.2], "RPBE": [-15.6, -13.6, -12.1], "range": [15.4, 13.0, 11.1], "range_without_RPBE": [2.6, 2.5, 2.2]}}}, "in_rev-vdW-DF2": {"apart": {"N2H4*": "N to 1 Ir", "NH2*": "N to 1 Ir"}, "along_the_path": {"before": {"eV_against_the_top_on_the_structures_mesh": -0.11, "parting_N1–N4_Å": 1.5, "bonded": "N to 1 Ir (×2)"}, "top": {"eV_against_the_top_on_the_structures_mesh": 0.0, "parting_N1–N4_Å": 1.74, "bonded": "N to 1 Ir (×2)"}, "after": {"eV_against_the_top_on_the_structures_mesh": -1.1, "parting_N1–N4_Å": 2.83, "bonded": "N to 1 Ir (×2)"}}, "at_the_top": {"bonds_to_the_slab_Å": {"N1–Ir(s)": [2.06], "N4–Ir(s)": [2.06]}, "own_bonds_Å": {"N1–H2": 1.03, "N1–H3": 1.03, "N1–N4": 1.74, "N4–H5": 1.03, "N4–H6": 1.03}, "bader_charge_e": 0.01, "bader_charges_e": {"N1": -0.71, "H2": 0.36, "H3": 0.35, "N4": -0.71, "H5": 0.36, "H6": 0.36}, "work_function_eV": {"the_layer_alone": 2.9, "with_it": 2.27}, "wavenumbers_cm-1": "449i 167 187 236 421 473 575 616 891 956 966 1007 1403 1433 3232 3247 3360 3364", "to_the_nearest_spectators_Å": ["H5–N(l) 2.50", "H6–N(l) 2.61", "H3–N(l) 2.77"], "structure_Å": "N1 0.00 0.00 1.88; H2 -0.64 -0.66 2.35; H3 0.84 0.17 2.45; N4 -0.85 1.51 1.86; H5 -1.73 1.32 2.36; H6 -0.26 2.15 2.40; Ir(s) 0.29 -0.40 -0.12; Ir(s) -1.02 1.92 -0.15; N(l) -3.70 0.32 1.19; N(l) 1.57 3.54 1.16; N(l) 3.07 1.19 1.16"}}, "notes": ["In RPBE the reactant lies above the free molecule at this structure, so barriers and rates from that state mean little there."], "doubts": ["The barrier to getting through the layer from the gas has no estimate here, and may be what limits this step."], "run_times": ["a search for a fragment's layers with the learned potential PET-MAD (136 atoms): 1,955 s on 16 vCPUs (AMD EPYC).", "anneals by molecular dynamics, and relaxations with a learned potential, and not DFT (112 atoms): 103 s on one shared H100.", "relaxations with a learned potential, and not DFT (112 atoms): 1 s on one shared H100.", "rev-vdW-DF2 relaxation of a slab in our DFT code, 5 runs (112 atoms): 80 to 98 s each on 16 vCPUs (AMD EPYC).", "rev-vdW-DF2 single point on a slab in our DFT code, with a search for lower electronic states, 3 runs (112 to 118 atoms): 135 to 837 s each on 16 vCPUs (AMD EPYC, Intel Xeon).", "a search for a fragment's poses with the learned potential PET-MAD (102 atoms): 273 s on 16 vCPUs (AMD EPYC).", "a search for a step's saddles with the learned potential PET-MAD, 2 runs (102 to 118 atoms): 849 to 1,591 s each on 16 vCPUs (AMD EPYC, Intel Xeon).", "a search for a fragment's poses among spectators with the learned potential PET-MAD (118 atoms): 386 s on 16 vCPUs (Intel Xeon).", "rev-vdW-DF2 search for a saddle and its ends in our DFT code, with the learned potential PET-MAD choosing the steps (118 atoms): 2,860 s on 16 vCPUs (AMD EPYC).", "r²SCAN+rVV10 single point on a slab in our DFT code, with a search for lower electronic states, 2 runs (112 to 118 atoms): 229 to 565 s each on 16 vCPUs (AMD EPYC, Intel Xeon).", "optB88-vdW single point on a slab in our DFT code, with a search for lower electronic states, 2 runs (112 to 118 atoms): 57 to 108 s each on 16 vCPUs (AMD EPYC).", "RPBE single point on a slab in our DFT code, with a search for lower electronic states, 2 runs (112 to 118 atoms): 57 to 92 s each on 16 vCPUs (AMD EPYC).", "rev-vdW-DF2 force constants of an adsorbate by finite differences in our DFT code (118 atoms): 925 s on 16 vCPUs (AMD EPYC)."]}